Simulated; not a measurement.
{"formula": "Cs3RbRh2O6", "space_group": "C2/m", "property": "altermagnetism and spin splitting", "method": {"name": "r²SCAN+rVV10", "program": "dft", "known_error": "Its classing of a given order agreed with a second analysis for all 137 antiferromagnets in our tests, so it is as sure as the calculated order and structure."}, "notes": ["These values belong to the calculated collinear order, which may well not be the real one, and another order would have others.", "In the calculated order, spins are opposed in all of the Rh–Rh pairs at 4.68 Å and in none at 5.23 Å. The real crystal's pattern can be another.", "The remaining notes are on the crystal's structure and ground state.", "Without a U, the gap in r²SCAN+rVV10 of a compound with moments on an open d shell can be several times too narrow.", "r²SCAN+rVV10 can choose the wrong magnetic order, or give one to a crystal that really has none."], "caution": "The crystal's structure or ground state is in some doubt; see the notes after the results.", "structure": {"cell": {"a": 11.355, "b": 6.737, "c": 7.666, "beta": 102.69}, "sites": [["Cs", "2a", 0, 0, 0], ["Cs", "4i", 0.3322, 0, 0.7439], ["Rb", "2c", 0, 0, 0.5], ["Rh", "4i", 0.3326, 0, 0.2593], ["O", "4i", 0.1986, 0, 0.3524], ["O", "8j", 0.1111, 0.2652, 0.7809]], "relaxed_in": "r²SCAN+rVV10", "starting_structure": "a calculated one from the Alexandria database"}, "values": {"is_altermagnet": false, "largest_spin_moment_within_a_sphere_μB": 0.42}, "ground_state": {"method": "r²SCAN+rVV10", "program": "dft", "energy_above_hull_meV_per_atom": 88, "magnetic_order": "antiferromagnetic", "kind_of_order_is_decided_in_this_method": false}, "notes_on_the_results": {"notes": ["It isn't an altermagnet, since a translation takes one spin's atoms to the other's, which makes the two spins' bands the same at every k-point. None of the orders that were searched is one.", "The remaining notes are on the crystal's structure and ground state.", "The crystal's relaxation began in space group P-3m1 with 12 atoms in the primitive cell, and didn't keep that symmetry.", "The magnetic order is undecided, since the lowest states are too close to rank with confidence.", "The ground state leaves out spin–orbit coupling, which is strong on Rh, and can change or remove the moments, and with them the order and any gap."]}}